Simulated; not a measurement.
{"formula": "Sc4Pd2Pt", "space_group": "R-3m", "property": "Bader charges", "method": {"name": "r²SCAN, with Bader's analysis of the density", "program": "our DFT code", "known_error": "In our tests on over 100 crystals, our DFT code's and VASP's mean charges of an element differed by 0.01 e in the median, and by about 0.3 e at most, in perchlorates, where our DFT code's match a calculation with all the electrons."}, "notes": ["Sites are numbered by element in the order of the structure's list, and are given only where an element's atoms differ by 0.05 e or more.", "A Bader charge is not an oxidation state: in a salt it's usually smaller, and in an alloy it also counts how the atoms share the space.", "Our own script averages the atoms' charges, and gives any maximum of the density on a bond between two like atoms of a non-metal or metalloid to those atoms.", "Electrons between the atoms, as in an electride, count as an atom's unless the density has a maximum there.", "The values leave out spin–orbit coupling."], "structure": {"cell": {"a": 4.601, "c": 22.52}, "sites": [["Sc", "6c", 0, 0, 0.1263], ["Sc", "6c", 0, 0, 0.3773], ["Pd", "6c", 0, 0, 0.2518], ["Pt", "3a", 0, 0, 0]], "relaxed_in": "r²SCAN", "starting_structure": "a calculated one from the Alexandria database"}, "values": {"mean_charges_e": {"Sc": 1.55, "Pd": -2.09, "Pt": -2.04}, "charges_of_unlike_sites_e": {"Sc1": 1.52, "Sc2": 1.59}, "mean_basin_volumes_Å3": {"Sc": 12.0, "Pd": 31.4, "Pt": 26.8}}, "ground_state": {"method": "r²SCAN", "program": "our DFT code", "energy_above_hull_meV_per_atom": 86, "magnetic_order": "none"}, "run_times": {"this_property": ["Our DFT code, r²SCAN single point with Bader charges (7 atoms, 864 k-points): 18 s on 4 vCPUs (AMD EPYC)."]}}